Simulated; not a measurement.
{"formula": "K3Na3SnI8", "space_group": "R-3m", "property": "electric field gradients and quadrupole couplings", "method": {"name": "r²SCAN+rVV10", "program": "dft", "known_error": "In our tests on 74 crystals, 83 quadrupole couplings of various elements lay typically 10% from the measured ones, and within 25% four times in five, though small ones can be far off."}, "notes": ["The gradients are for atoms at rest. Vzz is the tensor's principal value of largest size. A coupling is the size of eQVzz/h, for the isotope's tabulated quadrupole moment Q (Stone, IAEA, INDC(NDS)-0833, 2021). A site's number counts its element's sites in the structure's order.", "Spin–orbit coupling is left out, which can move the gradients at and beside Sn and I. In our tests it moved some heavy elements' by next to nothing, and Bi's in Bi₂Se₃ by over half.", "The remaining notes are on the crystal's structure and ground state.", "The gap of a halide in r²SCAN+rVV10 is typically 25 to 35% too narrow, by our tests.", "With spin–orbit coupling a gap in r²SCAN+rVV10 is usually too narrow, so it needn't be nearer the real one than the gap without."], "structure": {"cell": {"a": 9.269, "c": 23.888}, "sites": [["K", "9d", 0.5, 0, 0.5], ["Na", "9e", 0.5, 0, 0], ["Sn", "3a", 0, 0, 0], ["I", "6c", 0, 0, 0.2584], ["I", "18h", 0.1662, 0.8338, 0.0745]], "relaxed_in": "r²SCAN+rVV10", "starting_structure": "a calculated one from the Alexandria database"}, "values": {"sites": {"K": {"Vzz_1e21_V_per_m2": -0.63, "asymmetry": 0.17, "isotope": "39K", "quadrupole_coupling_size_MHz": 0.921, "highest_NQR_line_MHz": 0.463}, "Na": {"Vzz_1e21_V_per_m2": 0.068, "asymmetry": 0.04, "isotope": "23Na", "quadrupole_coupling_size_MHz": 0.171, "highest_NQR_line_MHz": 0.086}, "Sn": {"Vzz_1e21_V_per_m2": 0.46, "asymmetry": 0.0}, "I1": {"Vzz_1e21_V_per_m2": 1.54, "asymmetry": 0.0, "Vzz_axis": "along c", "isotope": "127I", "quadrupole_coupling_size_MHz": 25.6, "highest_NQR_line_MHz": 7.67}, "I2": {"Vzz_1e21_V_per_m2": 13.8, "asymmetry": 0.11, "Vzz_axis": "towards a neighbouring Sn", "isotope": "127I", "quadrupole_coupling_size_MHz": 230, "highest_NQR_line_MHz": 68.7}}}, "ground_state": {"method": "r²SCAN+rVV10", "program": "dft", "energy_above_hull_meV_per_atom": 11, "magnetic_order": "none"}, "notes_on_the_results": {"notes": ["By Löwdin's projections, I1's p orbital along the axis of Vzz holds 1.91 electrons, and the two across it 1.91 each on average; I2's p orbital along the axis of Vzz holds 1.76 electrons, and the two across it 1.91 each on average. These counts move charge from anions to cations, so they compare only between sites with like neighbours, and to about 0.03 electron. In our tests an imbalance of under 0.2 electron followed the gradient poorly."]}, "run_times": {"this_property": ["r²SCAN+rVV10 single point with electric field gradients (15 atoms, 4×4×4 k-mesh): 40 s on 4 vCPUs (Intel Xeon).", "r²SCAN+rVV10 single point (15 atoms, 4×4×4 k-mesh): 46 s on 4 vCPUs (Intel Xeon).", "Together these used 5.7 vCPU-minutes."]}}